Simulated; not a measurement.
{"formula": "SiS2", "space_group": "P2_1/c", "property": "effective masses", "method": {"name": "r²SCAN without spin–orbit coupling or phonons, as the bare bands' conductivity masses, averaged over each edge's carriers at 300 K", "program": "The DFT code and BoltzTraP2 26.3.1", "known_error": "We have no test on bands as narrow as its holes', whose masses depend strongly on the functional, and whose real carriers often hop as small polarons, while in our tests the electrons' masses of 12 semiconductors were 8% off HSE06's."}, "notes": ["A carrier's mass is the harmonic mean over directions.", "The distance to the next band is the least at one k-point, among the states within 0.1 eV of the edge.", "The remaining notes are on the crystal's structure and ground state.", "The gap in r²SCAN is typically 20 to 30% too narrow, by our tests."], "caution": "The crystal's structure or ground state is in some doubt; see the notes after the results.", "structure": {"cell": {"a": 7.39, "b": 7.52, "c": 15.081, "beta": 101.89}, "sites": [["Si", "4e", 0.0591, 0.1406, 0.3365], ["Si", "4e", 0.1966, 0.1294, 0.6645], ["Si", "4e", 0.3653, 0.1295, 0.0009], ["S", "4e", 0.0863, 0.611, 0.9036], ["S", "4e", 0.0894, 0.1276, 0.921], ["S", "4e", 0.2242, 0.6228, 0.2308], ["S", "4e", 0.2554, 0.1409, 0.2495], ["S", "4e", 0.4054, 0.1372, 0.5843], ["S", "4e", 0.4143, 0.6184, 0.5713]], "relaxed_in": "r²SCAN", "starting_structure": "a calculated one from the Materials Project"}, "values": {"electron_mass_mₑ": 0.99, "electron_masses_by_direction_mₑ": {"along b": 0.69, "at 2° from a": 0.74, "at 2° from the normal to the ab plane": 4.7}, "electron_density_of_states_mass_mₑ": 1.8, "effective_density_of_conduction_states_at_300_K_per_cm3": 6e+19, "conduction_bottom_at": "Γ", "distance_to_the_next_conduction_band_eV": 0.0, "hole_mass_mₑ": 4.0, "hole_masses_by_direction_mₑ": {"along b": 2.9, "at 18° from c": 3.3, "at 18° from the normal to the bc plane": 11}, "hole_density_of_states_mass_mₑ": 6.7, "effective_density_of_valence_states_at_300_K_per_cm3": 4.3e+20, "valence_top_at": "Γ", "distance_to_the_next_valence_band_eV": 0.0}, "ground_state": {"method": "r²SCAN", "program": "dft", "energy_above_hull_meV_per_atom": 18, "magnetic_order": "none"}, "notes_on_the_results": {"notes": ["The remaining notes are on the crystal's structure and ground state.", "The crystal lies 18 meV per atom above another structure of this formula, one built by analogy with a form of GeS₂, in space group P2_1/c too, whose strongest bonds, judged by their lengths, form layers."]}, "run_times": {"this_property": ["r²SCAN single point with band energies, 6 runs (36 atoms, 12 k-points): from 16 s (bands at 26 k-points) to 75 s (bands at 320 k-points) on 16 vCPUs (AMD EPYC), summing to 4.5 min.", "r²SCAN single point with band energies (36 atoms, 12 k-points, bands at 2 k-points): 15 s on 4 vCPUs (AMD EPYC).", "BoltzTraP2, band interpolation and Boltzmann transport (36 atoms, 15 bands, 499 irreducible k-points): 11 s on 4 vCPUs (Intel Xeon).", "Together these used 74 vCPU-minutes."]}}